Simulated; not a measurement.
{"kind": "a ferroelectric domain wall's energy and its barrier to moving", "material": "ZnO", "phase": "wurtzite (P6₃mc), whose non-polar parent has flat hexagonal layers. That phase is assumed, and needn't be the stable one, nor switch in practice", "condition": "a bulk crystal strained across its polar axis, by −2% in both directions, with c relaxed, as in a film", "wall": "180° wall on (21-30), an IDB* with a kink every 2½ cells, whose step moves those kinks", "method": "Plane-wave PAW DFT at 0 K, with no applied field and no zero-point energy, in our DFT code, whose builds are named with the runs below. The main method is r²SCAN+rVV10, on whose forces the structures were relaxed. The periodic cell has 108 sites and two walls, and is 28 Å long. Its first two vectors are the single domain's, and its third was free, under that domain's own stress, so that the energies are enthalpies. The two domains were joined at a plane and relaxed, from 3 starts. The learned potential PET-MAD then relaxed 15 shaken or shifted copies of one wall, and found no other low form that passed our tests. The step is a climbing elastic band of 7 images, on which one wall moves by 1.03 Å to its next like place, everywhere at once. PET-MAD relaxed 4 starting paths, and DFT 1 of them, with steps that the potential proposed. All that was done again in r²SCAN and PBEsol, each from its own relaxed crystal. The values in LDA and HSE06 are single points on the main method's structures, stretched to each one's own lattice, which tend to agree better than separate relaxations would. Our DFT code's energies are on a 4×2×1 k-mesh through Γ, where the relaxations had it shifted, at a cutoff of 540 eV (510 in HSE06). Its search for lower electronic states was on for each of those points, which were closed shells, without spin. A real wall moves far more easily, by small nuclei and with the help of heat.", "numerical_checks": "In a few early wurtzites and PbTiO₃, VASP's wall energies and barriers on the same structures lay within 3% of these. In 19 walls a search three times as wide changed no energy by over 0.1%, and lowered no barrier by over 3.4 mJ/m² (7%). In short cells of 17 wurtzites and PbTiO₃ the RPA's wall energies lay 3 to 14% over r²SCAN's, and its barriers within 9%. In AgI, CuI and CuBr its energies were 25 to 290% higher, and its barriers up to 41%. In nine fluorites its energies lay within 3%, but for the Pbca wall's, which were about 10 mJ/m² (35 to 71%) lower, and its barriers were up to 54% higher. In longer cells GaN's values moved by under 1%, and the energy and barrier of PbTiO₃'s 90° wall by 1.5 and 11%.", "series": ["The 180° wall on (21-30), an IDB* with a kink every 2½ cells, whose step moves those kinks, in bulk ZnO that is strained across its polar axis, changing the biaxial strain"], "lab_check": "No measured barrier or binding energy was found, nor any directly measured wall energy, so those are unchecked. The main method met five of six marks on walls' structure and gap, which were set beforehand. At GaN's (10-10) wall one domain's Ga layers lie 7.5 pm along c from the other's N layers, against a measured 8 ± 1 (7% less), and the wall expands by 4.7 pm, against 0 ± 4, which is the miss (1.7% of the planes' spacing; Labat et al., doi:10.1021/acsnano.5b03857). That plane is lower than (11-20), as is seen. The gap there is unchanged within 0.4%, where luminescence suggests a fall of 0.55% (arXiv:1607.04036). That met its mark only barely, so small changes of a gap shouldn't be trusted. In GaN with 31% Sc, the steps between facing columns are 2% larger for the metals, and 15% smaller for N, than those imaged in a film that its authors modelled at that share (arXiv:2312.08645).", "wall_energy_mJ_per_m2": {"r²SCAN+rVV10": 239.5, "r²SCAN": 215.7, "PBEsol": 207.4, "LDA": 241.4, "HSE06": 186.2}, "barrier_to_one_step_mJ_per_m2": {"r²SCAN+rVV10": 117.3, "r²SCAN": 114.1, "PBEsol": 113.1, "LDA": 126.3, "HSE06": 112.1}, "agreement": "The methods agree on the sign of the wall's energy, and span 23% of the largest value. The methods agree on the sign of the barrier, and span 11% of the largest value.", "frame": "The wall lies in the xy plane, with the domain A above it and B below, and a step moves it upwards, so that B grows. From the non-polar parent, A's cations are shifted against its anions towards +x, and B's towards −x, and at a 90° wall both towards +z as well. A row is a line of atoms along x.", "in_r²SCAN+rVV10": {"single_domain": {"lattice_Å": {"a": 3.161, "c": 5.303}, "tensile_stress_GPa": {"a": -4.5, "c": 0.0}, "change_of_polarisation_as_the_wall_passes_by_Berry_phases_µC_per_cm2": 188.6}, "expansion_across_the_wall_pm": 9, "offset_of_A's_cation_lattice_from_B's_along_x_and_y_pm": [76, -1], "rows_across_the_wall": {"columns": "element, height above the wall (Å), shift along x (Å) from the middle of its three anions in the basal plane and the two along c", "rows": ["Zn -6.6 -0.695", "Zn -5.9 -0.696", "Zn -5.5 -0.695", "Zn -4.8 -0.694", "Zn -4.5 -0.699", "Zn -3.8 -0.697", "Zn -3.4 -0.700", "Zn -2.8 -0.692", "Zn -2.4 -0.694", "Zn -1.7 -0.686", "Zn -1.4 -0.528", "Zn -0.7 -0.520", "Zn -0.3 -0.522", "Zn 0.3 0.522", "Zn 0.7 0.520", "Zn 1.4 0.528", "Zn 1.7 0.686", "Zn 2.4 0.695", "Zn 2.8 0.692", "Zn 3.4 0.699", "Zn 3.8 0.697", "Zn 4.5 0.699", "Zn 4.8 0.694", "Zn 5.5 0.696", "Zn 5.9 0.695", "Zn 6.6 0.694", "Zn 6.9 0.695"]}, "bonds_and_charges": {"about": "An ion's neighbours are the counter-ions within 1.27 times the mean of its three shortest bonds.", "in_a_domain": {"Zn": {"ions_by_number_of_neighbours": {"4": 2}, "shortest_mean_longest_bond_Å": [1.953, 1.954, 1.957], "least_and_most_Bader_charge": [1.29, 1.29]}, "O": {"least_and_most_Bader_charge": [-1.29, -1.29]}}, "within_2.9_Å_of_the_wall": {"Zn": {"ions_by_number_of_neighbours": {"4": 12}, "shortest_mean_longest_bond_Å": [1.915, 1.95, 2.012], "least_and_most_Bader_charge": [1.29, 1.3]}, "O": {"least_and_most_Bader_charge": [-1.3, -1.29]}}, "the_same_at_the_top_of_the_step": {"Zn": {"ions_by_number_of_neighbours": {"3": 1, "4": 10}, "shortest_mean_longest_bond_Å": [1.896, 1.947, 2.102], "least_and_most_Bader_charge": [1.28, 1.3]}, "O": {"least_and_most_Bader_charge": [-1.3, -1.29]}}}, "step": {"wall's_area_in_the_cell_Å2": 44.4, "images'_energies_meV": [0, 111, 275, 325, 291, 325, 273, 111, 0], "share_of_the_step's_dipole_by_formal_charges": [0.0, 0.12, 0.25, 0.35, 0.5, 0.65, 0.76, 0.88, 1.0], "furthest_move": "Zn, by 0.67 Å", "order": "The cell's 2 moving rows go one after another.", "field_that_would_tilt_every_image_below_the_start_to_first_order_MV_per_cm": 21.0}}, "in_r²SCAN": {"lattice_Å": {"a": 3.171, "c": 5.315}, "tensile_stress_GPa": {"a": -4.6, "c": 0.0}, "change_of_polarisation_as_the_wall_passes_by_Berry_phases_µC_per_cm2": 186.8}, "in_PBEsol": {"lattice_Å": {"a": 3.165, "c": 5.317}, "tensile_stress_GPa": {"a": -4.4, "c": 0.0}, "change_of_polarisation_as_the_wall_passes_by_Berry_phases_µC_per_cm2": 188.1}, "band_edges": {"about": "On the k-mesh, with the potentials lined up in the middles of the domains.", "r²SCAN+rVV10": {"gap_of_a_single_domain_eV": 1.185, "gap_of_the_cell_with_walls_eV": 1.181, "shifts_of_its_valence_and_conduction_edges_eV": [0.04, 0.04]}, "HSE06": {"gap_of_a_single_domain_eV": 2.512, "gap_of_the_cell_with_walls_eV": 2.521, "shifts_of_its_valence_and_conduction_edges_eV": [0.03, 0.04]}}, "structure_in_r²SCAN+rVV10": {"about": "The atoms within 5.5 Å of the plane where the domains were joined, in Å.", "cell": [[5.303, 0.0, 0.0], [0.0, 8.364, 0.0], [0.0, 2.965, 28.119]], "atoms": ["Zn -0.460 0.003 -4.864", "O 2.885 0.002 -4.867", "Zn 2.187 1.795 -4.535", "O 0.233 1.798 -4.530", "Zn -0.463 5.383 -3.840", "O 2.885 5.378 -3.840", "Zn 2.188 7.166 -3.492", "O 0.233 7.171 -3.486", "Zn -0.458 2.394 -2.800", "O 2.891 2.397 -2.812", "Zn 2.193 4.183 -2.455", "O 0.239 4.184 -2.461", "Zn -0.453 7.774 -1.750", "O 2.895 7.765 -1.765", "Zn 2.231 1.188 -1.461", "O 0.221 1.194 -1.447", "Zn -0.414 4.811 -0.752", "O 2.878 4.792 -0.751", "Zn 2.239 6.562 -0.398", "O 0.227 6.578 -0.389", "Zn 0.253 1.801 0.402", "O 2.264 1.785 0.393", "Zn 2.905 3.553 0.753", "O -0.387 3.572 0.752", "Zn 0.260 7.175 1.466", "O 2.270 7.169 1.451", "Zn 2.944 0.589 1.755", "O -0.404 0.598 1.769", "Zn 0.299 4.181 2.456", "O 2.252 4.180 2.462", "Zn 2.949 5.969 2.805", "O -0.400 5.967 2.817", "Zn 0.304 1.197 3.497", "O 2.258 1.192 3.491", "Zn 2.954 2.981 3.840", "O -0.394 2.986 3.840", "Zn 0.304 6.568 4.541", "O 2.258 6.565 4.535", "Zn 2.951 8.360 4.869", "O -0.394 8.361 4.872"]}, "run_times": ["r²SCAN+rVV10 relaxation of the unit cell in our DFT code, with starts or steps proposed by the learned potential PET-MAD, and its Berry phases, 2 runs (4 atoms): 22 to 23 s each on 8 vCPUs (AMD EPYC).", "r²SCAN+rVV10 relaxations and elastic bands of a clean wall in our DFT code, with starts or steps proposed by the learned potential PET-MAD (108 atoms): 1,059 s on 8 vCPUs (AMD EPYC).", "r²SCAN+rVV10 single points in our DFT code, with a search for lower electronic states (108 atoms): 113 s on 8 vCPUs (AMD EPYC).", "LDA relaxation of the unit cell in our DFT code, with starts or steps proposed by the learned potential PET-MAD, and its Berry phases, 2 runs (4 atoms): 22 to 37 s each on 8 vCPUs (AMD EPYC).", "LDA single points in our DFT code, with a search for lower electronic states (108 atoms): 69 s on 8 vCPUs (AMD EPYC).", "HSE06 relaxation of the unit cell in our DFT code, with starts or steps proposed by the learned potential PET-MAD, 2 runs (4 atoms): 25 to 33 s each on 8 vCPUs (AMD EPYC).", "HSE06 single points in our DFT code, with a search for lower electronic states (108 atoms): 46 s on one H200.", "r²SCAN relaxation of the unit cell in our DFT code, with starts or steps proposed by the learned potential PET-MAD, and its Berry phases, 2 runs (4 atoms): 21 to 23 s each on 8 vCPUs (AMD EPYC).", "r²SCAN relaxations and elastic bands of a clean wall in our DFT code, with starts or steps proposed by the learned potential PET-MAD (108 atoms): 958 s on 8 vCPUs (AMD EPYC).", "r²SCAN single points in our DFT code, with a search for lower electronic states (108 atoms): 92 s on 8 vCPUs (AMD EPYC).", "PBEsol relaxation of the unit cell in our DFT code, with starts or steps proposed by the learned potential PET-MAD, and its Berry phases, 2 runs (4 atoms): 19 to 34 s each on 8 vCPUs (AMD EPYC).", "PBEsol relaxations and elastic bands of a clean wall in our DFT code, with starts or steps proposed by the learned potential PET-MAD (108 atoms): 820 s on 8 vCPUs (AMD EPYC).", "PBEsol single points in our DFT code, with a search for lower electronic states (108 atoms): 105 s on 8 vCPUs (AMD EPYC)."]}